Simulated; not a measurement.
{"formula": "Y2ScRh3", "space_group": "Cmmm", "property": "orbital make-up of the electronic states", "method": {"name": "r²SCAN, with Löwdin's projections of the states", "program": "our DFT code", "known_error": "In our tests on 61 crystals, our DFT code and VASP agreed within 0.05 eV on a centre and 1 point on a share nine times in ten, but another choice of orbitals often changes a share by 10 to 60% of itself, and typically moves a centre by 0.1 eV, or by 0.3 for an early metal's d and 0.7 for a metal's p."}, "notes": ["Our DFT code projects the states on free atoms' orbitals, made orthogonal by Löwdin's method, and our own script averages over energy, so counts and shares are approximate.", "A shell's centre is the mean energy of the middle 80% of its filled states, over all its element's atoms, and its marks are the means around their 10% and 90% points. Its count includes its share of the bonds, so a formally empty shell has one too.", "Energies are from the Fermi level, and states are counted down to −12 eV, or −17 for Y 4d and Sc 3d. A shell may have gaps between its marks, so its centre is a mean and needn't be a level. Weight in a distant band can pull a mark far out, and the centre too.", "Densities of states are of both spins, and are converged to about 5%, except beside narrow peaks and in dips. Those at the Fermi level are averaged over about 0.1 eV, so beside a steep edge they take in its tail.", "The rest of the states lies in shells that aren't named, such as most elements' outer s, or in no orbital, as between the atoms. Most metals' empty p shells aren't projected on, so their neighbours' counts and shares take in part of that weight.", "The d shells of Y and Sc are wide enough to take in part of the neighbours' states, so their weight in the filled states and at the Fermi level can be too high."], "values": {"filled_shells": {"Y 4d": {"electrons_per_atom": 2.0, "centre_eV": -2.67, "lower_mark_eV": -4.0, "upper_mark_eV": -0.8}, "Sc 3d": {"electrons_per_atom": 1.7, "centre_eV": -2.47, "lower_mark_eV": -3.8, "upper_mark_eV": -0.7}, "Rh 4d": {"electrons_per_atom": 8.4, "centre_eV": -2.62, "lower_mark_eV": -3.7, "upper_mark_eV": -1.5}}, "states_at_the_fermi_level_per_eV_per_atom": 0.38, "mean_states_per_eV_per_atom_in_ranges_from_the_fermi_level": {"−1.5 to 0 eV": 0.45, "−0.3 to 0 eV": 0.32, "0 to 0.3 eV": 0.48, "0 to 1.5 eV": 0.69}, "shares_at_the_fermi_level_percent": {"Rh 4d": 45, "Y 4d": 24, "Sc 3d": 12, "the rest": 19}, "states_at_the_fermi_level_per_eV_per_atom_of_its_element": {"Y 4d": 0.27, "Sc 3d": 0.29, "Rh 4d": 0.35}}, "structure": {"cell": {"a": 4.745, "b": 14.201, "c": 3.35}, "sites": [["Y", "4i", 0, 0.3354, 0], ["Sc", "2a", 0, 0, 0], ["Rh", "2c", 0.5, 0, 0.5], ["Rh", "4j", 0, 0.1589, 0.5]], "relaxed_in": "r²SCAN", "starting_structure": "a calculated one from the Alexandria database"}, "ground_state": {"method": "r²SCAN", "program": "our DFT code", "energy_above_hull_meV_per_atom": 30, "magnetic_order": "none"}, "notes_on_the_results": {"notes": ["Within 1.5 eV of the Fermi level the density of states, per eV and atom and averaged over about 0.1 eV, is highest (1.00) at the upper end of that range. Within 1.5 eV of the Fermi level it is lowest (0.31) at −0.25 eV."]}, "run_times": {"this_property": ["Our DFT code, r²SCAN single point with density of states (6 atoms, 704 k-points, 4,500-point k-mesh for the density of states): 28 s on 16 vCPUs (AMD EPYC)."]}}